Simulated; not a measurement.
{"formula": "TeO2", "space_group": "P4_12_12", "property": "point defect", "of": {"defect": "S on O's site"}, "method": {"name": "r²SCAN supercell at one k-point, searched from several starting structures in PBEsol, corrected for its size, and set against HSE06's band edges, with the energies of the states that are stable or nearly so from a larger supercell of 96 atoms", "program": "VASP 6.6.1, with our DFT code for the band edges and the permittivity, and pydefect 0.10.1 for the correction", "known_error": "This sort of defect wasn't checked systematically, but donors' levels deeper than 0.1 eV were 0.4 eV from measured ones on average, and anion vacancies' 0.6 eV; formation energies were 0.5 eV off for Schottky and Frenkel pairs, nearly all in halides, and a like calculation of neutral oxygen vacancies was 0.8 eV off; those tests had no larger supercell."}, "notes": ["The remaining notes are on the crystal's structure and ground state.", "The gap in r²SCAN is typically 20 to 30% too narrow, by our tests."], "caution": "Some of these results are doubtful; see the notes after them.", "values": {"host_band_gap_eV": 4.16, "stable_charges": [4, 0, -2], "further_charges_may_be_stable": true, "transition_levels": [{"charges": "+4/0", "above_valence_band_eV": 1.37, "below_conduction_band_eV": 2.79}, {"charges": "0/-2", "above_valence_band_eV": 3.48, "below_conduction_band_eV": 0.67}], "formation_energy_with_fermi_level_at_valence_band_top_eV": {"+4": -3.27, "+2": -0.43, "0": 2.2, "-2": 9.18}, "formation_energy_with_fermi_level_in_mid_gap_eV": 2.2, "growth_for_these_energies": {"favours_the_defect": "most", "chemical_potentials_from_elements_at_0_K_eV": {"S": -1.05, "O": -1.58}, "in_equilibrium_with": ["elemental Te", "solid Te₂SO₇ from the Materials Project"]}}, "structure": {"cell": {"a": 4.845, "c": 7.704}, "sites": [["Te", "4a", 0.0299, 0.0299, 0], ["O", "8b", 0.1389, 0.262, 0.184]], "relaxed_in": "r²SCAN", "starting_structure": "a calculated one from the Materials Project"}, "ground_state": {"method": "r²SCAN", "program": "our DFT code", "energy_above_hull_meV_per_atom": 0, "magnetic_order": "none"}, "notes_on_the_results": {"notes": ["Charges from +4 to −2 were calculated, in a supercell of 48 atoms whose images lie 9.7 Å apart. There, at one mean-value k-point, away from Γ, VASP relaxed 76 defect structures with PBEsol, and then, with r²SCAN, the best at each charge that the defect held. A relaxation stops, often at its first step in the second functional, once it is predicted to gain under 4 meV more in the first or 8 meV in the second, and that gain is counted. One that runs out of steps may have up to 50 meV left. The size correction (after Kumagai and Oba) uses a static permittivity of 20 to 24 by axis. Each of two sites of O had its own search through the charges. The numbers here are for the site O, on which the defect costs least in r²SCAN, to within 0.1 eV, in mid-gap.", "Aligned by the mean electrostatic potential, HSE06's valence-band top lies 0.50 eV below r²SCAN's, and its conduction-band bottom 0.25 eV above r²SCAN's, whose gap is 3.40 eV with the supercell's settings. These values leave out spin–orbit coupling, which narrows the ground state's gap by 0.09 eV. Unless it is said below, a deep level stays put while those edges move, so its depth changes by that edge's shift.", "With r²SCAN, VASP also relaxed the states that are stable or nearly so in a larger supercell, of 96 atoms whose images lie 12.4 Å apart, and corrected them likewise. That changed their energies by +0.25 eV at +4, +0.22 eV at +2, +0.02 eV at +1, +0.03 eV at 0 and −1.45 eV at −2. The results include those changes, while the structures and any other state's energy are the first cell's. Counting from the valence-band top, the first cell alone gave (+4/0) unsettled at 1.43 eV.", "The level (+4/0) is where those two charges cross, but the charge +3 may be stable between them, since its electron might trap itself in so polar a crystal, and no distortion that would trap it was calculated. Whatever that state's energy, the charges +4 and +2 cross 1.42 eV above the valence-band top and 2.73 eV below the conduction-band bottom. The charge of 0 may not be stable at all, since the state at a charge of +3 may lie lower. The level (0/−2) is where those two charges cross, but the charge −1 may be stable between them, since its hole might trap itself in so polar a crystal, and no distortion that would trap it was calculated. The charge of 0 may not be stable at all, since the state at a charge of −1 may lie lower. At a charge of −2 the electron has a wide orbital made of the band's own states, so that electron's energy is counted from the conduction-band bottom, and moves with it from r²SCAN to HSE06.", "At a charge of 0, it has 2 Te at 2.34 to 2.54 Å and 2 O at 2.77 to 2.80 Å, where O had 2 Te at 1.88 to 2.13 Å and 2 O at 2.70 Å, and lies 0.4 Å off the site. At a charge of −2, it has 3 Te at 2.43 to 2.77 Å and 3 O at 2.88 to 2.92 Å, where O had 3 Te at 1.88 to 2.93 Å and 3 O at 2.70 to 2.93 Å, and lies 0.3 Å off the site. At a charge of +4, it has 2 O at 1.57 to 1.64 Å, where O had 2 Te at 1.88 to 2.13 Å (of which 2 Te are now 2.57 to 3.15 Å away), and lies 1.1 Å off the site, and one Te atom has moved 1.0 Å away from the defect's site.", "At a charge of +2 it or the atoms near it can rearrange, but the best such structure that was found misses being stable by 0.11 eV where it comes nearest: it has 1 O at 1.66 Å, where O had 2 Te at 1.88 to 2.13 Å (of which 2 Te are now 2.51 to 2.76 Å away), and lies 0.9 Å off the site, and one Te atom has moved 0.8 Å away from the defect's site.", "The levels on the other site are only for information, and are from r²SCAN's energies in the first supercell, counted from HSE06's valence-band top. On O it costs 0.07 eV more in mid-gap, and has (+4/0) at 1.49 eV; (0/−2) at 3.18 eV.", "These further numbers aren't settled. A state at a charge of +3 isn't counted, since this method can't put a further, loosely held hole on the same footing as the trapped first one. If it is counted, then by r²SCAN's own states, at +4, +3, +2, +1, 0 and −2, without the trapped one, (+4/0) lies 1.37 eV above the valence-band top, and the metastable (+4/+3) lies 1.59 eV above the valence-band top. The distortion that traps the hole costs 0.58 eV, so that its light would peak at 2.72 eV. With a calculated band mass of 2.3 free-electron masses, a hydrogen-like model would bind the hole at a charge of −1 by roughly 0.29 eV, though it doesn't hold for so tight an orbit.", "With the Fermi level at the valence-band top, the formation energy is 1.35 eV at a charge of +1. By these runs that charge is never stable.", "O₂ is taken as no richer than at 1000 K and 1 bar, and all else is at 0 K. With the Fermi level less than 0.82 eV above the valence-band top its energy is below zero, so it would form until it had pushed the Fermi level back.", "No charge more positive than +4 was calculated, though it may reach one, so a level may be missing, and the formation energy too high. An electron that might trap itself beside it wasn't sought. At a charge of −2 the larger supercell changed the energy by far more than is usual, so the two cells may have relaxed to different structures, and the energies and levels there are less sure. Only the nearest neighbours are listed, so longer bonds may be left out. HSE06 often makes so wide a gap too narrow, by a few tenths of an eV or, in the widest, by over 2 eV, so levels may lie further from one edge or both than is given, and one just inside the true gap may be missed. The edges' error also passes into the formation energies of charged states, and of those with a shallow or localised carrier.", "Another form of this crystal is 1 meV per atom lower, so this one may be unstable to a distortion that this supercell can't hold.", "The remaining notes are on the crystal's structure and ground state.", "The crystal's relaxation began in space group P2_12_12_1 with 12 atoms in the primitive cell, and ended within 0.03 Å of the higher symmetry of space group P4_12_12."]}, "run_times": {"this_property": ["Our DFT code, r²SCAN single point, 2 runs (12 atoms): 14 s (75 k-points) and 18 s (216 k-points) on 4 vCPUs (AMD EPYC).", "Our DFT code, HSE06 single point with band energies (12 atoms, 32 k-points, bands at 3 k-points): 34 s on 16 vCPUs (AMD EPYC).", "Our DFT code, r²SCAN single point with band energies (12 atoms, 96 k-points, bands at 4 k-points): 7 s on 4 vCPUs (AMD EPYC).", "Our DFT code, r²SCAN DFPT Γ-point phonons, permittivity and Born charges with their ground state (12 atoms, 75 k-points, further k-points of its own for the field's response): 28 s on 16 vCPUs (AMD EPYC).", "pydefect, finite-size charge corrections, 94 runs: 2 to 4 s each on 4 vCPUs (AMD EPYC), summing to 4.0 min.", "Its runs, timed or not, include those on the perfect crystal, and any on an element, but not those behind its hull of competing phases."]}}